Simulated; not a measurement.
{"material": "amorphous Be₀.₉Ti₀.₁O₁.₁ on monolayer WSe₂", "family": "amorphous insulators on monolayer channels", "design": {"channel": "WSe2", "host": "Be", "guest": "Ti", "share": 0.1, "nitrogen": 0}, "what": "band alignment of amorphous Be₀.₉Ti₀.₁O₁.₁ and monolayer WSe₂, as the mean of 16 stacks", "method": "A stack is periodic, with one perfect trigonal prismatic sheet of 12 formula units between the two faces of a film of the insulator. The film was melted and quenched alone by the learned potential PET-MAD, with every mass set to 25 u, and four hydrogens on each face, which extra anions balance (two H₂O in an oxide). Restraints kept it within 21 Å, the anions apart, and each hydrogen on an anion near its face. That potential, with D3's dispersion, laid the sheet on the film and set the stack's height. Then r²SCAN+rVV10 relaxed its atoms for up to about eight steps at Γ, and r²SCAN at one other k-point lined up the sheet and the film's middle by the potentials at their atoms. The insulator's edges are medians over 6 cells of the glass alone, which PET-MAD quenched and r²SCAN relaxed. They are from PBE0 with 1/ε∞ of exact exchange, in one snapshot of PET-MAD's zero-point and 300 K vibrations. The sheet is cut from the 2H crystal, as r²SCAN+rVV10 relaxes that. Its edges are the free sheet's in HSE06, each moved as spin–orbit coupling moves r²SCAN's. The code is our DFT code, but for the crystal, the spin–orbit shifts and the glass's ε∞, which are VASP's. The optical permittivity is from r²SCAN in VASP.", "check_against_measurements": {"summary": "This method failed its check, against 20 barriers for holes by photoemission on MoS₂ and WS₂ of one or more layers. A change of insulator was 1.31 eV off (root mean square), where 0.5 was allowed and predicting no change gives 1.28. The values were 1.0 eV off, and the worst, one each of TiO₂ and ZnO, 2.5 eV. Three changes of channel on silica were 0.95 eV off, against 0.57. Six conduction edges by internal photoemission were from 0.4 eV too low to 1.4 eV too high. These figures are from before hydrogen was tethered to the anions in the melt. The channel's gap, which the barrier for electrons subtracts, is unchecked, as are the density, the permittivity and the bonds.", "properties": {}}, "caveats": ["The barriers rest on the dipoles of the film's faces, which the potential and the assumed amount of hydrogen set, and the standard errors leave that out. The potential feels no long-range field, and nothing keeps a film unpolarised. So a stack's barriers are for the film's middle, between faces whose own can differ by 2 eV. An insulator that is grown on a sheet may meet it quite differently, and its screening of the sheet's gap isn't included.", "A stack has a gap if r²SCAN gives it over 0.3 eV at its one k-point. The others are averaged in, and the mean is unsound if they are the majority.", "By our own rule, a cell is partly crystallised if its cations' strongest Bragg peak is over half a perfect crystal's. Glassy ones have 0.15 to 0.4 of it, and some lie between.", "The hybrid's gaps of these glasses can miss those of real films by about 2 eV either way. Silica's is 9.9 eV against a measured 8.9 (Afanas'ev and Stesmans, 2000).", "The quick quench leaves defects in some films, such as molecules of water, or silicon with under four anions."], "percent_of_stacks_with_a_gap": 100.0, "channel_gap_ev": 1.763, "values": {"electron_barrier_ev": 1.904, "hole_barrier_ev": 3.011, "insulator_gap_ev": 6.677, "density_g_cm3": 2.535, "optical_permittivity": 2.956}, "standard_errors_of_sampling": {"electron_barrier_ev": 0.098, "hole_barrier_ev": 0.091, "insulator_gap_ev": 0.134, "density_g_cm3": 0.028, "optical_permittivity": 0.035}, "standard_deviation_between_stacks_ev": 0.239, "with_the_glass_edges_from": {"r2scan": {"electron_barrier_ev": 0.709, "hole_barrier_ev": 1.32}, "hse06": {"electron_barrier_ev": 1.225, "hole_barrier_ev": 2.151}, "dielectric_dependent_pbe0_at_rest": {"electron_barrier_ev": 1.93, "hole_barrier_ev": 3.15}}, "partly_crystallised_but_counted_with_the_rest": {"stacks": "0 of 16", "cells_of_the_glass": "0 of 6"}, "estimate_for_four_sheets": {"how": "No such stack was calculated. Four free sheets' edges are placed by the potentials at their outermost sheet's atoms, in the monolayer's line-up. They are from a 6×6 k-mesh, which can widen the gap by about 0.1 eV.", "electron_barrier_ev": 2.02, "hole_barrier_ev": 3.068, "channel_gap_ev": 1.59}, "definitions": "The barrier for holes is the channel's valence edge less the insulator's, and that for electrons is the insulator's conduction edge less the channel's. By our own rule, the glass's valence edge passes over one filled level for every 20 anions, which in oxides usually puts it 0.2 to 0.7 eV under the highest, and with nitrogen can put it further. Its conduction edge passes over up to as many empty levels that are spread over fewer than ten atoms.", "run_times": ["r²SCAN and HSE06 on the channel in our DFT code, 2 runs (3 to 12 atoms): 24 to 45 s each on 16 vCPUs (AMD EPYC, Intel Xeon).", "melt, quench and vibrations of the glass with PET-MAD, 6 runs (143 atoms): 4,485 to 5,767 s each on 4 vCPUs (AMD EPYC).", "r²SCAN relaxation of the glass in our DFT code, 6 runs (143 atoms): 129 to 551 s each on 16 vCPUs (AMD EPYC, Intel Xeon).", "levels of the glass in our DFT code, once with HSE06 and twice with dielectric-dependent PBE0, 6 runs (143 atoms): 207 to 788 s each on 16 vCPUs (AMD EPYC, Intel Xeon).", "melt and quench of the film with PET-MAD, 16 runs (180 atoms): 1,360 to 6,644 s each on 4 vCPUs (AMD EPYC, Intel Xeon).", "relaxation of the sheet on the film with PET-MAD and D3, 16 runs (216 atoms): 603 to 1,295 s each on 4 vCPUs (AMD EPYC).", "r²SCAN+rVV10 relaxation of the stack in our DFT code, 16 runs (216 atoms): 62 to 134 s each on 16 vCPUs (AMD EPYC, Intel Xeon)."]}